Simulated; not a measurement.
{"material": "amorphous Zn₄₆In₂₆Sn₁₅Ga₁₃ oxide", "nominal_atomic_percent": {"Ga": 5.54, "In": 11.09, "O": 57.36, "Sn": 6.4, "Zn": 19.62}, "how_its_cells_were_made": "The learned potential PET-MAD-S 1.6 cooled 6 melts of about 100 atoms (starting temperature 2800 to 3200 K) at 63 to 71 K/ps, with its pressure corrected to DFT's, to 45% of their starting temperature, and then to 300 K in a few ps. VASP, in r²SCAN+rVV10 without spin, then relaxed each glass's atoms and volume at 0 K. Springs kept the hot anions from pairing. So fast a quench leaves more disorder than a real glass has, and the composition may really crystallise or unmix.", "cells": 6, "density": {"method": "The volume that VASP's r²SCAN+rVV10 gave after the learned potential's quench.", "known_error": "It was 4% from the measured density (root mean square) in 45 oxide glasses and dense films.", "g_per_cm3": 6.24}, "thermal_conductivity": {"method": "Calculated by the harmonic theory of Allen and Feldman, in r²SCAN+rVV10 without spin, by our plane-wave PAW DFT code. That relaxed each cell's atoms again at its volume, to 0.003 eV/Å, and found its force constants by perturbation theory, at 500 eV and Γ. They were interpolated to 4×4×4 wavevectors, with the long-ranged forces of the Born charges. A mode's diffusivity sums its couplings to the others by the heat flux, and we gave that sum's delta function a Gaussian's standard deviation of 0.93 to 1 meV, which is four spacings of the lower half of the modes. The modes have Bose–Einstein statistics, and the structure is frozen at every temperature. Anharmonicity, the long free paths of sound waves, any electrons' heat and a film's interfaces are left out.", "known_error": "It usually reads low, and it failed its check on films. For about 55 bulk oxide glasses at room temperature, it gave a median 0.8 of the measured value, and 0.65 to 1.1 for eight in ten. About a quarter of those were measured as diffusivities, which we multiplied by our own heat capacities. For 19 oxide and nitride films the median was 0.8 too, but that range was 0.5 to 1.6, and it predicted the changes between one laboratory's films no better than assuming none. In–Zn and In–Ga–Zn oxides read 0.45 to 0.75, and no oxide of Hf or Zr could be checked. Other temperatures are nearly unchecked, and the cold values can be much lower still, as Si₃N₄'s was at 100 K.", "numerical_tests": "In tests on three to fourteen oxide cells each, other k-points, a higher cutoff or HSE06 moved the value at 300 K by under 2%. Twice the atoms moved Al₂O₃'s by 2%, and SiO₂'s by −1 ± 8%. VASP's force constants, with our own sum, agreed within 3% in two cells.", "at_300_k_w_per_m_k": 0.825, "its_standard_error_over_the_cells": 0.009, "by_cell_at_300_k_w_per_m_k": {"1": 0.801, "2": 0.827, "3": 0.8, "4": 0.83, "5": 0.83, "6": 0.859}, "thermal_diffusivity_at_300_k_mm2_per_s": 0.311, "by_temperature_w_per_m_k": {"100 K": 0.466, "150 K": 0.612, "200 K": 0.711, "250 K": 0.778, "300 K": 0.825, "400 K": 0.88, "500 K": 0.91, "600 K": 0.927}}, "minimum_thermal_conductivity": {"method": "Cahill and Pohl's formula, for comparison, with the speeds of sound from Voigt's averages of VASP's r²SCAN+rVV10 elastic constants. For those a learned potential proposed how the ions follow a strain.", "known_error": "For about 75 oxides and nitrides, the value at 300 K was a median 1.0 times the measured one, and 0.7 to 1.6 for eight in ten. Such cells' Young's moduli average about a fifth under the measured ones, so the speeds are probably a tenth low.", "longitudinal_and_transverse_speeds_km_per_s": [5.19, 2.61], "at_300_k_w_per_m_k": 0.96, "at_high_temperature_w_per_m_k": 1.1}, "thermodynamics": {"method": "Our harmonic sums over the same r²SCAN+rVV10 modes of our DFT code, at constant volume.", "known_error": "They weren't checked against measurements. They leave out anharmonicity, expansion, the glass transition and the configurational entropy.", "heat_capacity_j_per_g_k": {"100 K": 0.193, "150 K": 0.279, "200 K": 0.344, "250 K": 0.391, "300 K": 0.425, "400 K": 0.467, "500 K": 0.49, "600 K": 0.504}, "vibrational_entropy_at_300_k_j_per_k_and_mole_of_atoms": 21.9, "zero_point_energy_mev_per_atom": 61.8}, "vibrations": {"method": "Our sums over the same harmonic r²SCAN+rVV10 modes and Allen–Feldman diffusivities of our DFT code, with the cells pooled. A participation ratio is 1 where all atoms share a mode's energy equally.", "known_error": "They weren't checked against measurements. In four cells of various glasses, VASP's wavenumbers agreed within about 5 cm⁻¹ (root mean square). So small a cell describes the lowest band poorly, and overstates a localised mode's participation ratio.", "columns": ["per cent of the modes", "their mean diffusivity in mm²/s", "per cent of the conductivity at 300 K", "their mean participation ratio at Γ", "per cent of the infrared intensity at Γ, by the Born charges of every cell"], "by_wavenumber_per_cm": {"0 to 50": [1.5, 0.964, 6.1, 0.18, 0.2], "50 to 100": [9.5, 0.441, 16.9, 0.28, 1.3], "100 to 150": [12.9, 0.391, 19.9, 0.33, 2.3], "150 to 200": [10.0, 0.377, 14.6, 0.38, 4.1], "200 to 250": [8.7, 0.304, 9.8, 0.39, 5.3], "250 to 300": [7.6, 0.213, 5.7, 0.36, 6.9], "300 to 350": [6.4, 0.199, 4.3, 0.29, 12.1], "350 to 400": [6.0, 0.225, 4.2, 0.26, 15.8], "400 to 450": [6.2, 0.251, 4.5, 0.25, 15.1], "450 to 500": [6.5, 0.262, 4.6, 0.27, 13.4], "500 to 550": [6.4, 0.239, 3.8, 0.24, 8.4], "550 to 600": [6.2, 0.206, 2.9, 0.23, 5.5], "600 to 650": [5.4, 0.173, 1.9, 0.18, 4.6], "650 to 700": [3.8, 0.096, 0.7, 0.1, 2.5], "700 to 750": [2.3, 0.052, 0.2, 0.06, 2.0], "750 to 800": [0.5, 0.012, 0.0, 0.03, 0.4], "800 to 850": [0.2, 0.003, 0.0, 0.02, 0.2]}}, "dielectric_response": {"method": "Perturbation theory in r²SCAN+rVV10 by our DFT code, on a shifted 2×2×2 mesh, with the ions' part from the harmonic modes at Γ. One soft mode can dominate that part in a cell, so these are medians over every cell.", "known_error": "These weren't themselves checked against measurements. In 356 oxide cells both constants were a median 2% above those of a method in VASP, whose static constant erred by about 25% against measured oxides. That one was 1.6 to 1.8 times too high for five of nine films with much La or Zr, and only 0.4 to 0.6 of the four highest measured constants, those of Nb₂O₅, SrTa₂O₆, LaLuO₃ and a bismuth borate.", "electronic_dielectric_constant": 4.31, "static_dielectric_constant": 15.1, "mean_born_charges_e": {"Ga": 2.96, "In": 3.26, "O": -2.1, "Sn": 3.95, "Zn": 2.15}}, "run_times": ["r²SCAN+rVV10 relaxation, perturbation theory with a field and Allen–Feldman sums in our DFT code, 6 runs (96 to 103 atoms): 536 to 907 s each on 16 vCPUs (AMD EPYC)."]}